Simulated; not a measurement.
{"formula": "Mn2Pd4Au3", "space_group": "C2/m", "property": "altermagnetism and spin splitting", "method": {"name": "r²SCAN", "program": "dft", "known_error": "Its classing of a given order agreed with a second analysis for all 137 antiferromagnets in our tests, so it is as sure as the calculated order and structure."}, "notes": ["The values leave out spin–orbit coupling.", "The remaining notes are on the crystal's structure and ground state.", "r²SCAN can give a metal moments that are too large, or that the real one lacks, and can choose the wrong order."], "values": {"is_altermagnet": false, "largest_spin_moment_within_a_sphere_μB": 4.24}, "structure": {"cell": {"a": 8.843, "b": 4.006, "c": 8.402, "beta": 107.69}, "sites": [["Mn", "4i", 0.3327, 0, 0.7835], ["Pd", "4i", -0.0004, 0, 0.67], ["Pd", "4i", 0.3335, 0, 0.1106], ["Au", "2a", 0, 0, 0], ["Au", "4i", 0.3335, 0, 0.4433]], "relaxed_in": "r²SCAN", "starting_structure": "a calculated one from the Alexandria database"}, "ground_state": {"method": "r²SCAN", "program": "dft", "energy_above_hull_meV_per_atom": 17, "magnetic_order": "antiferromagnetic"}, "notes_on_the_results": {"notes": ["In the calculated order, spins are parallel out to 4.01 Å, and opposed in all of the Mn–Mn pairs at 4.76 Å and in all at 4.85 Å. The real crystal's pattern can be another.", "It isn't an altermagnet, since a translation takes one spin's atoms to the other's, which makes the two spins' bands the same at every k-point. None of the orders that were searched is one."]}}